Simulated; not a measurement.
{"fragment": "CF3C(O)O", "formula": "C2O2F3", "covered_by": "O*, 6 in the cell, or 5.8 a nm²", "face": "Ir(111)", "about": "Part of a network of reactions for the thermal atomic layer deposition of Ir on itself. The slab was cut from the crystal at rev-vdW-DF2's lattice (a = 3.859 Å), and is 11.1 Å thick, with its lowest 67% of atoms held. In rev-vdW-DF2's tests of this slab with Cl, CO and an adatom, a finer k-mesh than the energies' moved an energy of adsorption by up to 0.02 eV (1.0%), a wider cell (where the site was the same) by 0.05 eV (2.3%), and more held layers by 0.06 eV (2.9%), where the percentages are of those energies' mean size.", "method": "Plane-wave PAW DFT in our DFT code. rev-vdW-DF2 made the structures and vibrations, from starts that learned potentials proposed, and r²SCAN+rVV10, optB88-vdW and RPBE are single points on those structures. optB88-vdW is close kin to rev-vdW-DF2, so their agreement shows little. RPBE has no dispersion, so it binds large fragments too weakly, to the slab and to each other. A star marks what is adsorbed. Energies are electronic, with no zero-point energy unless they say so. PET-MAD ran with D3 dispersion. The slab is Ir96, with its lowest 64 atoms held, in a cell of 1.03 nm² by 30 Å, with a dipole correction. Its k-mesh is 2×2 shifted for structures and 3×3 shifted for energies, which are extrapolated from a Gaussian smearing of 0.2 eV. Each energy had a search for lower electronic states. rev-vdW-DF2's also tested for a magnet, and the other methods have spin only where it found one. In a bond or a structure the slab's atoms are marked (s) and the layer's (l), and z is from the slab's highest atom under the layer alone. Atoms count as bonded within 1.22 times the sum of their covalent radii plus 0.1 Å, and hollows of different stacking aren't told apart. Wavenumbers are with the slab held still, so by the reduced mass the stretch of a bond to one of its atoms is too low, by up to about half where that atom is much the lighter. The layer is held still too, so the stretch of a heavy atom's bond to one of its light atoms can be several times too low. The layer's copies are spectators, and whatever the equation names is added to them. Every structure has that same count, which stay whole on the slab but are arranged anew, and its energy is taken against the layer alone, as its own search arranged it, which needn't be the lowest way. What is added can squeeze the spectators into the rest of a small cell, which can cost more than on a wide face at this coverage. Only a metal atom that is added, bare or in a complex, may bond to spectators, and not if one of its ligands is their like. Any other bond to one counts as another species, and so as another step. Whether such a layer would form, or last at a process's temperature, isn't tested here.", "the_layer_alone_in_rev-vdW-DF2": {"copies_by_their_bonds": {"O to 3 Ir": 6}}, "known_errors": ["Against 9 binding energies of H, O and small molecules on Ru, Rh and Ir, derived from measurements, the mean absolute error was 0.33 eV (29% of the mean size) in rev-vdW-DF2, 0.49 (43%) in r²SCAN+rVV10, 0.33 (29%) in optB88-vdW and 0.29 (25%) in RPBE. In rev-vdW-DF2, all of them were too strong. RPBE's error is mostly that of NH₃ and two alkanes, which it binds too weakly or not at all. In rev-vdW-DF2, 7 differences between them of over 0.2 eV (0.61 on average) were 25% off, and 100% had the right sign. So rev-vdW-DF2 missed our pass mark (0.2 eV and 25%, with differences under 50% off and 85% right in sign). Trends between faces are barely tested. No measured case had a halogen, a precursor or a large ligand, or was on Mo or a compound.", "That check is of clean faces. Among spectators only two values were checked, water's binding among O on Ru and CO's barrier to burning among O on Rh (with 0.44 of a layer, against the measured 0.5), and the mean absolute error was 0.18 eV (20% of the mean size) in rev-vdW-DF2, 0.33 (37%) in r²SCAN+rVV10, 0.18 (21%) in optB88-vdW and 0.27 (30%) in RPBE. These are too few for a pass.", "A lower arrangement may exist. A fragment that is no step's reactant has seldom had such a start.", "Of 161 random states and tops on covered faces, a search twice as long from another seed found one lower by over 0.1 eV for 29 (18%), by 1.12 eV at most, and only a higher one for 25. It found one for 1 of the 2 that had none.", "In 14 random cases with no spin in the narrower cells, VASP's r²SCAN+rVV10 gave the saddles' heights over their two ends within 0.008 eV of this program's on average (1.0% of their mean size), and 0.04 eV at worst."], "search": "The learned potential PET-MAD relaxed 72 starts, and then 32 changes to the lowest. Some were set aside, as it broke up (1 start). Another learned potential relaxed the lowest again. DFT relaxed 4 of the proposed structures.", "reaction": "2 H2O(g) + 2 CH4(g) + 3 HF(g) → CF3C(O)O* + 7.5 H2(g)", "its_energy_eV": {"covered": {"rev-vdW-DF2": 3.8, "r²SCAN+rVV10": 3.9, "optB88-vdW": 3.61, "RPBE": 5.35, "range": "1.74 eV, 42% of their mean size (0.29 eV without RPBE)", "signs": "agree"}, "clean": {"rev-vdW-DF2": 3.76, "r²SCAN+rVV10": 3.84, "optB88-vdW": 3.56, "RPBE": 5.25}}, "rise_from_the_clean_face_eV": {"rev-vdW-DF2": 0.04, "r²SCAN+rVV10": 0.05, "optB88-vdW": 0.05, "RPBE": 0.1, "range": "0.06 eV, of values near zero (0.01 eV without RPBE)", "signs": "agree"}, "in_rev-vdW-DF2": {"bonded": "O to 1 Ir (×2)", "bonded_on_the_clean_face": "O to 1 Ir (×2)", "bonds_to_the_slab_Å": {"O1–Ir(s)": [2.11], "O3–Ir(s)": [2.12]}, "own_bonds_Å": {"O1–C2": 1.26, "C2–O3": 1.26, "C2–C4": 1.55, "C4–F5": 1.34, "C4–F6": 1.35, "C4–F7": 1.34}, "bader_charge_e": -0.49, "bader_charges_e": {"O1": -1.05, "C2": 1.61, "O3": -1.05, "C4": 1.83, "F5": -0.61, "F6": -0.61, "F7": -0.62}, "work_function_eV": {"the_layer_alone": 6.13, "with_it": 6.27}, "wavenumbers_cm-1": "14 25 56 126 155 164 167 285 332 478 482 502 600 710 734 839 1101 1152 1164 1364 1529", "to_the_nearest_spectators_Å": ["O3–O(l) 3.28", "O1–O(l) 3.32", "O3–O(l) 3.34"], "structure_Å": "O1 0.00 0.00 2.01; C2 0.58 -0.99 2.55; O3 1.15 -1.97 2.01; C4 0.53 -1.01 4.10; F5 0.66 0.23 4.60; F6 -0.67 -1.50 4.49; F7 1.50 -1.78 4.61; Ir(s) -0.10 0.18 -0.09; Ir(s) 1.25 -2.13 -0.10; O(l) 4.05 -0.64 1.21; O(l) 2.67 1.81 1.23; O(l) 1.30 -5.21 1.21"}, "run_times": ["a search for a fragment's layers with the learned potential PET-MAD (114 atoms): 1,346 s on 16 vCPUs (AMD EPYC).", "anneals by molecular dynamics, and relaxations with a learned potential, and not DFT (102 atoms): 136 s on one shared H100.", "relaxations with a learned potential, and not DFT, 2 runs (102 to 109 atoms): 1 s each on one shared H100.", "rev-vdW-DF2 relaxation of a slab in our DFT code, 8 runs (102 to 109 atoms): 75 to 277 s each on 16 vCPUs (AMD EPYC, Intel Xeon).", "rev-vdW-DF2 single point on a slab in our DFT code, with a search for lower electronic states, 4 runs (102 to 109 atoms): 47 to 1,166 s each on 16 vCPUs (AMD EPYC, Intel Xeon).", "a search for a fragment's poses with the learned potential PET-MAD (103 atoms): 813 s on 16 vCPUs (AMD EPYC).", "a search for a fragment's poses among spectators with the learned potential PET-MAD (109 atoms): 412 s on 16 vCPUs (Intel Xeon).", "r²SCAN+rVV10 single point on a slab in our DFT code, with a search for lower electronic states, 2 runs (102 to 109 atoms): 336 to 536 s each on 16 vCPUs (AMD EPYC, Intel Xeon).", "optB88-vdW single point on a slab in our DFT code, with a search for lower electronic states, 2 runs (102 to 109 atoms): 97 to 245 s each on 16 vCPUs (AMD EPYC, Intel Xeon).", "RPBE single point on a slab in our DFT code, with a search for lower electronic states, 2 runs (102 to 109 atoms): 74 to 110 s each on 16 vCPUs (AMD EPYC, Intel Xeon).", "rev-vdW-DF2 force constants of an adsorbate by finite differences in our DFT code, 2 runs (109 atoms): 845 to 1,623 s each on 16 vCPUs (AMD EPYC, Intel Xeon)."]}